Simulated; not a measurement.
{"formula": "Rb2NbCl6", "space_group": "Fm-3m", "property": "relaxed structure and formation energy", "method": {"name": "r²SCAN+rVV10", "program": "dft", "known_error": "On compounds with a large volume per atom in our tests, it missed measured formation enthalpies by 0.06 eV per atom and volumes by 1.7% on average. Its competing phases and elements may have used any of our builds. Put on one zero, their energies agreed within 0.13 meV per atom in nine of ten, but about one magnetic run in fifty ended in another state."}, "notes": ["A learned potential took the relaxation's first steps, and DFT finished it. No distortion of lower symmetry was looked for, except any that an order of spins or orbitals brings, so the crystal may be unstable against one.", "The hull is built from a list of measured and predicted phases of these elements, in the same method. Most of those were relaxed by a learned potential and then loosely by DFT, which in a few left the potential's cell as it was.", "In our tests the cohesive energies of 22 transition metals missed by 0.4 eV per atom on average, and a compound carries its elements' errors in proportion.", "The formation energy is relative to bcc Rb, bcc Nb and Cl₂ molecules.", "Without a U, the gap in r²SCAN+rVV10 of a compound with moments on an open d shell can be several times too narrow.", "r²SCAN+rVV10 can choose the wrong magnetic order, or give one to a crystal that really has none."], "caution": "Some of these results are doubtful; see the notes after them.", "values": {"formation_energy_eV_per_atom": -2.007, "energy_above_hull_meV_per_atom": 0, "cohesive_energy_eV_per_atom": 3.82, "band_gap_eV": 0.31, "gap_is_direct": false, "least_direct_gap_eV": 0.5, "density_g_per_cm3": 3.21, "volume_Å3_per_atom": 27.37, "magnetic_order": "ferromagnetic", "kind_of_order_is_decided_in_this_method": true, "net_moment_μB_per_formula_unit": 1.0, "dimensions_of_bonding": 3, "is_polar": false, "nearest_neighbours_Å": {"Nb–Cl": 2.42, "Rb–Cl": 3.52}, "neighbours": {"Rb": "12 Cl at 3.52 Å [RbCl₁₂ cuboctahedron]", "Nb": "6 Cl at 2.42 Å [NbCl₆ octahedron]", "Cl": "1 Nb at 2.42 Å and 4 Rb at 3.52 Å"}, "lowest_mixture_of_other_formulas": [{"formula": "RbNbCl6", "space_group": "C2/c", "share_of_atoms": 0.444, "formation_energy_eV_per_atom": -1.826, "structure_is_from": "the Materials Project"}, {"formula": "Rb3Nb2Cl9", "space_group": "P6_3/mmc", "share_of_atoms": 0.389, "formation_energy_eV_per_atom": -1.964, "structure_is_by_analogy": true}, {"formula": "RbCl", "space_group": "Pm-3m", "share_of_atoms": 0.167, "formation_energy_eV_per_atom": -2.282, "structure_is_from": "the Materials Project"}], "energy_above_that_mixture_meV_per_atom": -51}, "measured": ["Measured: formation enthalpy -1619 kJ/mol."], "structure": {"cell": {"a": 9.951}, "sites": [["Rb", "8c", 0.25, 0.25, 0.25], ["Nb", "4a", 0, 0, 0], ["Cl", "24e", 0.2431, 0, 0]], "relaxed_in": "r²SCAN+rVV10", "before_relaxation": {"source": "a calculated one from the Materials Project", "space_group": "Fm-3m", "cell": {"a": 10.086}, "sites": [["Rb", "8c", 0.25, 0.25, 0.25], ["Nb", "4a", 0, 0, 0], ["Cl", "24e", 0.2411, 0, 0]]}}, "notes_on_the_results": {"notes": ["In a separate calculation of its elastic constants at 0 K, a strain lowered the structure's energy, so it came out mechanically unstable. These values are for it undistorted.", "The RbCl in the mixture lies 5 meV per atom below its usual form, which is in space group Fm-3m (COD 9009736).", "Another structure of this formula, one from the Materials Project in space group I4/mmm, is level with the crystal, and has nearly the same volume.", "The relaxed crystal is itself among the listed phases, one from the Materials Project, and the Materials Project or the COD lists a sample in its space group.", "A distortion to a lower symmetry strains the crystal by up to 1.0% and shifts atoms by up to 0.01 Å, which is averaged out in the structure that is given.", "The band gap is indirect, from a point near k = (0.94, 0.5, 0.06) to Γ. Both edges of the gap belong to the majority spin. The least direct gap within one spin lies at a point near k = (0.58, 0.28, 0.28). Here k is in the reciprocal axes of the conventional cell."]}, "run_times": {"relaxation_and_ground_state": ["The learned potential PET-MAD, first guess at the structure, which DFT may not use (9 atoms): 17 s on 4 vCPUs (AMD EPYC).", "r²SCAN+rVV10 single point, 10 runs: from 8 s (9 atoms, 4×4×4 k-mesh, light settings) to 24 s (9 atoms, 196 k-points, spin-polarised) on 4 vCPUs (AMD EPYC), summing to 2.4 min.", "r²SCAN+rVV10 single point, 4 runs (18 atoms, spin-polarised): from 10 s (72 k-points) to 22 s (81 k-points) on 16 vCPUs (AMD EPYC), summing to 58 s.", "r²SCAN+rVV10 relaxation, 3 runs (spin-polarised): from 9 s (9 atoms, 6×6×6 k-mesh, 5 steps) to 13 s (18 atoms, 36 k-points, 5 steps) on 16 vCPUs (AMD EPYC), summing to 32 s.", "r²SCAN+rVV10 single point, 3 runs (spin-polarised, light settings): from 16 s (9 atoms, 4×4×4 k-mesh) to 29 s (18 atoms, 32 k-points) on 4 vCPUs (AMD EPYC), summing to 62 s.", "r²SCAN+rVV10 single point with band energies, 3 runs (9 atoms, 196 k-points, spin-polarised): from 10 s (bands at 22 k-points) to 12 s (bands at 11 k-points) on 16 vCPUs (AMD EPYC), summing to 33 s.", "Together these used 47 vCPU-minutes."]}}